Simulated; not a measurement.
{"molecule": "CHF2I", "what": "The cross section and rate for the ionisation of difluoroiodomethane by electrons, with its polarisability, in the gas", "formula": "CHF2I", "about": "Each species is calculated as one molecule in vacuum, in its lowest form found. Molecules are chosen to fill series, and some have never been made.", "series": ["The ions of CF2IX, in the gas", "The ions of CHIX2, in the gas", "The ions of CHF2X, in the gas", "The ions of CHFₙI, in the gas"], "method": {"structure": "The lowest form found of the neutral, a singlet, from starts that the learned potential OrbMol-v2 proposed. It was relaxed in ωB97X-D3(BJ), in PySCF.", "cross_section": "The binary-encounter-Bethe (BEB) model of Kim and Rudd (Phys. Rev. A 50, 3954), a formula with no fitted constant, on the binding and kinetic energies of Hartree–Fock orbitals from PySCF 2.15.1. Those are in def2-TZVP. The level with the largest share (92%) of the orbital that ωB97X-D3(BJ)'s ion lacks is moved to ωB97M-V's vertical ionisation energy, as is any that lies above that, and the others keep Hartree–Fock's energies, which are often too deep. The rates depend strongly on those levels, so they're rougher than the peak. It's the total over all the ions that a collision gives, but leaves out excitation followed by autoionisation. Orbitals of like energies are listed together. Atoms beyond Ne have that basis uncontracted, and SBKJC core potentials, after Huo and Kim (Chem. Phys. Lett. 319, 576). Ionisation from those cores is left out.", "on_G₀W₀'s_levels": "The same sum, on ωB97X-D3(BJ)'s orbitals in that basis, with their binding energies from PySCF's G₀W₀ (density-fitted, by analytic continuation), and with no level moved. Each estimates a band of the photoelectron spectrum, without spin–orbit coupling, though beyond about 20 eV a real band often breaks up into satellites. Levels that DFT puts deeper than 40 eV only keep DFT's energies, and are marked so. A level's make-up is Löwdin's, in the free atoms' orbitals.", "dipole_and_polarisability": "ωB97M-V without its VV10 term, in PySCF, with all electrons in x2c-TZVPPall and diffuse functions. The polarisability is the electronic part alone, from the dipole in small static fields."}, "checks_against_measurements": ["On 13 measured peak cross sections of main-group molecules (etchants, CO2 and halides of Si, Ga, Ge and Sn), BEB on Hartree–Fock's levels is off by a mean of 1.54 Å² (20.6%), and it misses the limits that were set beforehand (20% in values, 50% in their differences, and 85% of those with the right sign). Its mean signed error is -9.8%, and its largest is 3.71 Å². Its differences between related molecules are 38% off, and 10 of the 11 that are clearly not zero have the right sign. On those 13, BEB on G₀W₀'s levels is off by 22.7%, and misses the limits too. On 7 more (alcohols, oxides of nitrogen and C2H2), which are too few to judge, the two are off by 12.5% and 20.6%, or 16.1% and 19.5% with a rough value for SiMe4.", "The rates, and the cross sections away from the peak, aren't checked.", "On 240 measured photoelectron bands up to 20 eV, of 50 small closed-shell molecules with no metal (matched in order), G₀W₀ is off by a mean of 0.24 eV (1.6%) and at most 1.0 eV, which passes the limit of 3% that was set beforehand. On 58 measured first bands of closed shells, many with heavy atoms, G₀W₀ is off by a mean of 0.15 eV (1.3%) and at most 0.5 eV, which passes the limit of 3% that was set beforehand. Radicals' aren't checked.", "On 16 measured polarisabilities (of hydrides, halides, three metallocenes and OsO4), ωB97M-V is off by a mean of 0.31 Å³ (3.6%), which passes the limit of 6% that was set beforehand, as do its trends. It had no case like this one, so this counts as unchecked."], "vertical_ionisation_energy_eV": {"ωB97M-V": 10.1, "PBE0-D3(BJ)": 10.11, "r²SCAN-D4": 10.08, "B2GP-PLYP-D3(BJ)": 10.12, "CCSD(T)": 10.17}, "Hartree–Fock_orbitals_[binding_eV,kinetic_eV,electrons]": [[10.7, 14.5, 4, "moved to the ionisation energy"], [13.1, 39.8, 2], [17.3, 68.0, 2], [18.0, 92.0, 2], [18.9, 87.6, 2], [20.4, 66.7, 2], [21.5, 77.8, 2], [22.0, 61.0, 2], [24.4, 35.6, 2], [27.5, 48.5, 2], [44.4, 105.5, 2], [46.1, 95.3, 2], [312.1, 436.4, 2], [716.7, 1013.4, 4]], "BEB_cross_section_Å²": {"12 eV": 0.735, "15 eV": 1.91, "20 eV": 3.53, "30 eV": 5.98, "50 eV": 8.05, "70 eV": 8.53, "100 eV": 8.37, "200 eV": 6.81, "500 eV": 4.12, "1000 eV": 2.54}, "its_peak": {"eV": 76, "Å²": 8.55}, "BEB_rate_coefficient_for_Maxwellian_electrons_m³_per_s": {"kT = 2 eV": {"value": 3.3e-16, "with_the_methods'_highest_and_lowest_ionisation_energies": [3.1e-16, 3.3e-16]}, "kT = 3 eV": {"value": 2.4e-15, "with_the_methods'_highest_and_lowest_ionisation_energies": [2.3e-15, 2.4e-15]}, "kT = 5 eV": {"value": 1.4e-14, "with_the_methods'_highest_and_lowest_ionisation_energies": [1.3e-14, 1.4e-14]}, "kT = 10 eV": {"value": 6.3e-14, "with_the_methods'_highest_and_lowest_ionisation_energies": [6.3e-14, 6.4e-14]}}, "on_G₀W₀'s_levels": {"G₀W₀_levels_[binding_eV,kinetic_eV,electrons,make-up]": [[10.4, 14.6, 2, "98% I 5p"], [10.4, 16.6, 2, "96% I 5p"], [12.4, 49.4, 2, "37% I 5p, 34% F 2p"], [15.5, 74.5, 2, "74% F 2p"], [15.6, 92.8, 2, "99% F 2p"], [16.3, 87.8, 2, "99% F 2p"], [18.0, 60.3, 2, "62% F 2p"], [19.6, 80.0, 2, "77% F 2p"], [19.8, 56.5, 2, "50% F 2p, 32% C 2p"], [21.8, 45.5, 2, "39% I 5s, 28% F 2p"], [24.2, 38.4, 2, "38% I 5s, 21% C 2s"], [38.2, 106.1, 2, "83% F 2s"], [39.9, 94.0, 2, "72% F 2s"], [285.6, 435.9, 2, "100% C 1s", "DFT's"], [674.9, 1012.8, 4, "100% F 1s", "DFT's"]], "BEB_cross_section_Å²": {"12 eV": 0.544, "15 eV": 1.68, "20 eV": 3.48, "30 eV": 6.28, "50 eV": 8.59, "70 eV": 9.15, "100 eV": 9.02, "200 eV": 7.37, "500 eV": 4.47, "1000 eV": 2.76}, "its_peak": {"eV": 78, "Å²": 9.19}, "BEB_rate_coefficient_for_Maxwellian_electrons_m³_per_s": {"kT = 2 eV": 2.7e-16, "kT = 3 eV": 2.1e-15, "kT = 5 eV": 1.3e-14, "kT = 10 eV": 6.5e-14}, "agreement": "Its first level, at 10.43 eV, is within 1% of ωB97M-V's vertical ionisation energy without its spin–orbit shift. Its peak is 7% above that on Hartree–Fock's levels, and its rate at kT = 3 eV is 11% below theirs."}, "in_ωB97M-V": {"dipole_moment_D": 1.32, "mean_polarisability_Å³": 7.55}, "atoms_in_ωB97X-D3(BJ)_Å": "C 0.000 0.000 0.000; H -0.142 -0.979 -0.457; F -1.195 0.541 0.293; F 0.633 0.816 -0.862; I 1.158 -0.221 1.779", "run_times": ["ωB97X-D3(BJ) relaxations of a neutral species, with its vibrations, and its single points in four functionals and with spin–orbit coupling, and its ions at that structure, its Hartree–Fock orbitals and its dipole in small fields, in PySCF (5 atoms): 249 s on 4 vCPUs (AMD EPYC).", "ωB97X-D3(BJ) single points of a neutral and its cation, with the neutral's Hartree–Fock orbitals and G0W0 levels, in PySCF (5 atoms): 20 s on 4 vCPUs (AMD EPYC)."]}